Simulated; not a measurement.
{"formula": "Cu2MgSiTe4", "space_group": "I-42m", "property": "self-trapping of a carrier as a small polaron", "of": {"carrier": "hole"}, "method": {"name": "r²SCAN+rVV10 supercell at one k-point, searched from several distortions in PBEsol, with the carrier's self-interaction avoided by taking its energy from an orbital of the distorted, neutral cell and its forces from a run with a twentieth of it", "program": "VASP 6.6.1, with our DFT code for the permittivities", "known_error": "In 34 cases in oxides and halides, of which only three were free holes, it agreed with measurement on whether a carrier traps itself."}, "notes": ["A starting distortion around a single atom was calculated for Cu and Te, and for no other element.", "The values leave out spin–orbit coupling.", "The remaining notes are on the crystal's structure and ground state.", "r²SCAN+rVV10 puts Cu's and Ag's filled d levels too high, so such a compound's gap is typically 0.6 to 1.1 eV too narrow, and can close.", "With spin–orbit coupling a gap in r²SCAN+rVV10 is usually too narrow, so it needn't be nearer the real one than the gap without."], "structure": {"cell": {"a": 6.11, "c": 11.741}, "sites": [["Cu", "4d", 0, 0.5, 0.25], ["Mg", "2a", 0, 0, 0], ["Si", "2b", 0, 0, 0.5], ["Te", "8i", 0.232, 0.232, 0.3667]], "relaxed_in": "r²SCAN+rVV10", "starting_structure": "a calculated one, made by putting other elements into a structure from the Materials Project or the Crystallography Open Database and relaxing it with the learned potential PET-OMat"}, "values": {"trapping_energy_eV": 0.0}, "ground_state": {"method": "r²SCAN+rVV10", "program": "our DFT code", "energy_above_hull_meV_per_atom": 25, "magnetic_order": "none"}, "notes_on_the_results": {"notes": ["The supercell has 48 atoms, and its images lie 11.3 Å apart. In that cell, at one mean-value k-point, away from Γ, VASP relaxed four starting distortions with PBEsol, in which none bound the hole, and then the likeliest of them with r²SCAN+rVV10. In r²SCAN+rVV10, at that k-point, the undistorted cell's highest filled orbital is 54% on Cu and 45% on Te, counting only what lies within spheres about the atoms.", "No self-trapped hole was found. From the likeliest starting structure it spread too far to count as localised in both functionals, even when the forces that it exerts on the atoms were artificially increased. So the trapping energy is given as 0. A large polaron, wider than the cell, isn't ruled out."]}, "run_times": {"this_property": ["Our DFT code, r²SCAN single point, 2 runs (8 atoms): 13 s (75 k-points) and 15 s (200 k-points) on 4 vCPUs (Intel Xeon).", "Our DFT code, r²SCAN single point with band energies, 2 runs (8 atoms, 75 k-points): 6 s (bands at 14 k-points) and 10 s (bands at 49 k-points) on 4 vCPUs.", "Our DFT code, r²SCAN DFPT Γ-point phonons, permittivity and Born charges with their ground state (8 atoms, 5×5×5 k-mesh, further k-points of its own for the field's response): 60 s on 16 vCPUs (AMD EPYC)."]}}